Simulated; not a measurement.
{"material": "amorphous SiO₂/largely crystalline HfO₂ with an oxide layer of 50% Ba and 50% W", "family": "dipole layers between amorphous silica and largely crystalline hafnia", "design": {"dopant": "Ba", "codopant": "W", "share": 50}, "added_cations_1e14_per_cm2": {"Ba": 3.63, "W": 3.63}, "method": "Learned potentials made this structure. NEP89 quenched the two films, and PET-MAD relaxed them, and then, with every mass set to 25 u, melted the middle of the stack at 5000 K, held it at 3200 K for 4.5 ps, cooled it to 1400 K in 9 ps and then to 100 K, and relaxed it. r²SCAN at 500 eV (PAW, Γ point, dipole correction) then relaxed it for up to 12 steps, towards 0.12 eV/Å. Atoms tagged 0 stayed where the potentials put them, and those tagged 2 moved as one body. The undoped stacks' and crystalline oxides' values were calculated beforehand in the DFT code, with the same PAW files. A threshold shift is the vacuum step of a blank, which is the same stack with a layer of HfO₂, less this stack's.", "check_against_measurements": "This method missed its check: for six elements, differences between mean shifts were 0.32 V off, where 0.25 was allowed and predicting no change gives 0.44. That supports a large change's direction, and not its size. The other quantities are unchecked. No measured shift was compared for Ba. No measured shift was compared for W.", "limits": "There is no silicon channel, gate metal or fixed charge, and the layer was put at the interface by hand. The potentials have no explicit long-range electrostatics. PET-MAD's energies favour large dipoles more than r²SCAN's do, so it probably exaggerates differences between layers. The slab's free faces can set its gap. The melt's height is fixed by an assumed volume for each oxide, which the added thickness mostly repeats.", "note": "This is one small glass. Its step scatters from glass to glass by 0.6 to 1.2 V, depending on the layer, so only the mean of many is a prediction. A state's shares are as the DFT code divides it among the atoms, and another division would give other shares.", "zero_of_the_shifts": "The blank only adds HfO₂ to HfO₂, which should shift nothing, yet its vacuum step lies 0.26 ± 0.05 V from that of the stack with no layer, for an unknown cause. So the zero of these shifts is unsure by about that much, and those from the blank were mostly more negative than the measured ones.", "threshold_shift_of_all_cells_V": {"mean": -0.804, "standard_error": 0.086, "cells": 128, "mean_from_the_stack_with_no_layer": -0.54}, "r2SCAN": {"vacuum_step_hafnia_less_silica_eV": -2.967, "slab_gap_eV": 1.594, "highest_filled_state_shares": {"O": 0.94, "Si": 0.04, "Hf": 0.0, "Ba": 0.02, "W": 0.0}, "lowest_empty_state_shares": {"O": 0.38, "Si": 0.0, "Hf": 0.06, "Ba": 0.0, "W": 0.56}, "threshold_shift_V": 1.505, "largest_force_left_eV_per_angstrom": 0.06, "dopants": {"Ba": {"effective_coordination_number": 4.41, "oxygen_bond_angstrom": 2.643, "share_of_its_oxygens_on_Si": 0.53, "share_of_its_oxygens_on_Hf": 0.24}, "W": {"effective_coordination_number": 4.41, "oxygen_bond_angstrom": 1.829, "share_of_its_oxygens_on_Si": 0.0, "share_of_its_oxygens_on_Hf": 0.74}}, "Si_O_Si_bridges": 46, "oxygens_on_one_Si": 5, "O_O_bonds": 0}, "structure_from_the_learned_potentials": {"cell_angstrom": [10.5, 10.5, 30.0], "elements": "O Si O O O O O O O O O O O Si Si Si O O Si Si O O O O Si Si O Si Si O Si O Si O O O O Si O Si Si O O O Si O O O O O Si O O O O O O O Si O Si O Si O O Si Si Si Si O O O Hf O O Hf Hf O O O O O O O O O O O O Hf O O O Hf O Hf O O O O O O Hf O Hf O O Hf Hf Hf O O Hf O O O Hf Hf O O O O Hf O Hf Hf O Hf O Hf O Hf O O Hf Hf O O O Hf O O O Hf O O O Ba W O W W O O O O O O O Ba O O Ba O W O Ba O", "tags": "011001110001000011001101111100011001001110000010100101100001111000110011111211222221112122211112112122211122112122221122112121221122211222111212111111111111111111111111", "positions_angstrom": [[9.02, 7.674, 5.946], [6.01, 7.926, 13.368], [3.252, 7.043, 10.697], [6.569, 7.898, 8.555], [5.704, 0.952, 7.597], [2.348, 8.599, 12.293], [6.566, 6.584, 12.615], [2.582, 1.922, 9.282], [7.184, 9.766, 6.008], [5.627, 4.313, 5.38], [6.888, 3.154, 7.264], [1.417, 3.529, 11.161], [9.786, 10.264, 5.905], [10.114, 6.482, 6.284], [3.222, 9.884, 6.226], [6.782, 3.162, 5.636], [10.104, 7.45, 13.778], [2.002, 6.31, 13.314], [4.653, 4.762, 6.645], [9.652, 3.538, 5.92], [5.664, 5.949, 10.228], [0.941, 6.08, 10.383], [3.261, 10.345, 7.778], [5.923, 2.69, 9.614], [5.648, 5.527, 11.79], [2.384, 6.222, 9.638], [1.957, 10.016, 10.165], [0.402, 6.086, 13.655], [9.175, 4.836, 8.542], [6.327, 1.685, 5.145], [5.993, 0.391, 6.073], [6.947, 10.043, 10.044], [2.883, 9.977, 11.593], [0.166, 2.249, 5.779], [3.303, 5.57, 6.221], [10.298, 5.071, 12.505], [5.41, 5.811, 7.611], [2.508, 6.942, 6.638], [4.421, 9.884, 11.024], [5.561, 2.706, 11.174], [7.754, 8.778, 9.299], [2.224, 7.022, 8.23], [3.272, 8.268, 6.145], [9.987, 6.098, 7.876], [8.67, 9.215, 6.436], [1.891, 0.118, 5.604], [8.598, 8.014, 10.376], [4.352, 3.371, 7.482], [6.011, 1.301, 11.824], [10.084, 5.055, 5.473], [0.534, 0.724, 6.308], [9.679, 4.266, 9.972], [1.067, 7.062, 5.926], [2.548, 0.729, 12.494], [6.193, 3.983, 11.93], [8.748, 9.251, 8.058], [8.274, 3.358, 5.064], [9.363, 3.619, 7.503], [5.638, 2.512, 8.07], [3.941, 2.951, 11.219], [5.974, 10.226, 11.332], [4.151, 5.569, 12.41], [0.296, 4.737, 11.022], [4.597, 10.316, 5.505], [0.81, 0.624, 7.937], [6.348, 6.304, 8.811], [2.708, 3.245, 10.184], [3.188, 7.069, 12.39], [2.168, 0.381, 8.827], [7.698, 5.417, 8.806], [4.362, 7.816, 13.388], [2.884, 4.663, 9.386], [0.568, 4.96, 16.926], [0.122, 9.034, 21.296], [3.79, 3.628, 21.371], [1.986, 0.836, 24.503], [2.15, 2.612, 20.64], [4.04, 6.301, 20.91], [3.735, 7.235, 24.935], [3.735, 10.042, 24.876], [7.234, 10.044, 24.883], [7.237, 1.985, 24.934], [3.736, 4.792, 24.881], [5.244, 4.834, 16.796], [0.571, 2.207, 14.781], [8.0, 5.509, 16.504], [8.976, 4.839, 22.927], [0.19, 6.776, 17.652], [8.984, 7.56, 23.12], [8.985, 0.838, 24.506], [5.484, 10.087, 22.922], [7.146, 2.884, 17.444], [8.254, 2.59, 14.632], [6.887, 2.211, 19.448], [8.869, 1.628, 19.5], [1.986, 6.087, 24.508], [6.958, 0.623, 20.776], [5.372, 3.719, 19.194], [8.974, 10.088, 22.921], [9.316, 0.008, 13.896], [7.233, 4.794, 24.889], [5.484, 4.838, 22.926], [5.487, 0.837, 24.507], [8.182, 4.546, 19.062], [5.425, 4.928, 20.838], [3.757, 8.923, 21.394], [3.735, 1.983, 24.933], [0.236, 3.423, 23.408], [0.004, 1.28, 18.213], [2.136, 5.986, 20.875], [1.983, 4.834, 22.925], [0.232, 3.511, 21.259], [3.737, 8.672, 23.404], [1.986, 2.308, 23.116], [5.486, 7.56, 23.122], [1.983, 10.083, 22.92], [2.031, 9.786, 20.778], [9.054, 4.609, 20.837], [0.233, 10.042, 24.873], [0.236, 7.235, 24.933], [5.691, 8.718, 19.491], [5.272, 1.026, 18.857], [0.236, 8.672, 23.403], [3.909, 2.22, 16.648], [7.236, 3.428, 23.41], [8.996, 10.432, 20.752], [7.237, 7.236, 24.936], [3.736, 3.424, 23.407], [0.827, 0.962, 20.24], [4.989, 10.39, 20.625], [0.237, 1.983, 24.932], [8.984, 6.089, 24.511], [5.488, 2.31, 23.121], [7.192, 3.477, 21.221], [10.374, 7.756, 19.334], [5.487, 6.088, 24.511], [8.986, 2.312, 23.119], [0.234, 4.793, 24.878], [9.348, 0.695, 16.655], [3.685, 3.814, 17.877], [8.291, 7.591, 18.638], [1.986, 7.557, 23.118], [1.825, 7.748, 19.873], [7.235, 8.677, 23.407], [7.172, 6.165, 21.107], [6.475, 9.263, 12.548], [3.289, 10.013, 19.132], [10.191, 9.111, 11.803], [6.972, 7.521, 19.807], [2.242, 4.608, 19.5], [9.487, 1.436, 14.947], [6.926, 4.673, 17.573], [6.448, 7.971, 14.907], [2.762, 2.248, 18.817], [0.136, 3.182, 17.737], [9.793, 9.697, 18.993], [2.521, 4.983, 16.774], [10.296, 6.175, 20.608], [1.721, 0.469, 17.288], [2.766, 2.843, 13.716], [4.194, 9.932, 16.515], [7.793, 8.708, 21.064], [8.793, 8.274, 15.731], [6.073, 6.131, 18.832], [3.52, 0.611, 17.61], [3.362, 1.004, 21.157], [4.223, 7.347, 16.074], [0.302, 5.228, 15.037]]}, "structure_after_r2SCAN": {"cell_angstrom": [10.5, 10.5, 30.0], "elements": "O Si O O O O O O O O O O O Si Si Si O O Si Si O O O O Si Si O Si Si O Si O Si O O O O Si O Si Si O O O Si O O O O O Si O O O O O O O Si O Si O Si O O Si Si Si Si O O O Hf O O Hf Hf O O O O O O O O O O O O Hf O O O Hf O Hf O O O O O O Hf O Hf O O Hf Hf Hf O O Hf O O O Hf Hf O O O O Hf O Hf Hf O Hf O Hf O Hf O O Hf Hf O O O Hf O O O Hf O O O Ba W O W W O O O O O O O Ba O O Ba O W O Ba O", "tags": "011001110001000011001101111100011001001110000010100101100001111000110011111211222221112122211112112122211122112122221122112121221122211222111212111111111111111111111111", "positions_angstrom": [[9.02, 7.674, 5.946], [6.033, 7.951, 13.325], [3.262, 7.053, 10.678], [6.569, 7.898, 8.555], [5.704, 0.952, 7.597], [2.352, 8.613, 12.279], [6.582, 6.586, 12.624], [2.59, 1.921, 9.282], [7.184, 9.766, 6.008], [5.627, 4.313, 5.38], [6.888, 3.154, 7.264], [1.423, 3.532, 11.158], [9.786, 10.264, 5.905], [10.114, 6.482, 6.284], [3.222, 9.884, 6.226], [6.782, 3.162, 5.636], [10.125, 7.548, 13.659], [2.019, 6.341, 13.305], [4.653, 4.762, 6.645], [9.652, 3.538, 5.92], [5.668, 5.955, 10.233], [0.954, 6.082, 10.39], [3.261, 10.345, 7.778], [5.928, 2.699, 9.613], [5.661, 5.532, 11.789], [2.388, 6.224, 9.629], [1.953, 10.033, 10.176], [0.41, 6.172, 13.596], [9.175, 4.836, 8.542], [6.327, 1.685, 5.145], [5.993, 0.391, 6.073], [6.954, 10.061, 10.017], [2.899, 9.988, 11.586], [0.166, 2.249, 5.779], [3.303, 5.57, 6.221], [10.316, 5.089, 12.513], [5.41, 5.811, 7.611], [2.508, 6.942, 6.638], [4.429, 9.877, 11.007], [5.564, 2.718, 11.167], [7.751, 8.779, 9.287], [2.224, 7.022, 8.23], [3.272, 8.268, 6.145], [9.987, 6.098, 7.876], [8.67, 9.215, 6.436], [1.891, 0.118, 5.604], [8.583, 8.023, 10.38], [4.352, 3.371, 7.482], [6.007, 1.307, 11.809], [10.084, 5.055, 5.473], [0.534, 0.724, 6.308], [9.682, 4.271, 9.978], [1.067, 7.062, 5.926], [2.6, 0.737, 12.502], [6.198, 3.987, 11.937], [8.748, 9.251, 8.058], [8.274, 3.358, 5.064], [9.363, 3.619, 7.503], [5.638, 2.512, 8.07], [3.943, 2.97, 11.212], [5.981, 10.239, 11.297], [4.161, 5.589, 12.412], [0.3, 4.744, 11.022], [4.597, 10.316, 5.505], [0.81, 0.624, 7.937], [6.348, 6.304, 8.811], [2.71, 3.251, 10.168], [3.196, 7.086, 12.357], [2.168, 0.381, 8.827], [7.698, 5.417, 8.806], [4.384, 7.858, 13.327], [2.886, 4.667, 9.378], [0.626, 5.306, 16.914], [0.203, 9.443, 21.272], [3.863, 4.066, 21.333], [2.067, 1.264, 24.466], [2.236, 3.008, 20.581], [4.133, 6.713, 20.87], [3.816, 7.663, 24.898], [3.816, 10.47, 24.839], [7.315, 10.472, 24.847], [7.318, 2.414, 24.897], [3.817, 5.221, 24.844], [5.313, 5.236, 16.769], [0.413, 2.403, 14.461], [8.103, 5.833, 16.466], [9.057, 5.268, 22.89], [0.284, 7.163, 17.587], [9.066, 7.989, 23.083], [9.066, 1.267, 24.469], [5.565, 10.516, 22.885], [7.209, 3.262, 17.394], [8.059, 2.625, 14.482], [6.979, 2.605, 19.412], [8.938, 1.99, 19.446], [2.067, 6.515, 24.471], [7.029, 1.03, 20.753], [5.461, 4.118, 19.15], [9.056, 10.516, 22.885], [9.24, 0.056, 13.9], [7.314, 5.223, 24.852], [5.566, 5.267, 22.89], [5.568, 1.266, 24.47], [8.259, 4.896, 19.031], [5.507, 5.328, 20.792], [3.829, 9.339, 21.365], [3.816, 2.411, 24.897], [0.317, 3.852, 23.371], [0.057, 1.614, 18.131], [2.236, 6.384, 20.826], [2.064, 5.263, 22.888], [0.314, 3.941, 21.227], [3.818, 9.101, 23.368], [2.067, 2.737, 23.079], [5.567, 7.988, 23.085], [2.064, 10.512, 22.884], [2.109, 10.201, 20.73], [9.128, 5.036, 20.797], [0.314, 10.471, 24.836], [0.318, 7.663, 24.897], [5.785, 9.125, 19.458], [5.368, 1.417, 18.809], [0.317, 9.1, 23.367], [3.987, 2.6, 16.587], [7.317, 3.857, 23.374], [9.072, 10.822, 20.715], [7.318, 7.665, 24.899], [3.817, 3.852, 23.37], [0.928, 1.378, 20.187], [5.064, 10.795, 20.578], [0.318, 2.412, 24.896], [9.065, 6.517, 24.474], [5.569, 2.739, 23.085], [7.265, 3.893, 21.198], [10.474, 8.142, 19.255], [5.568, 6.516, 24.475], [9.067, 2.74, 23.083], [0.316, 5.221, 24.842], [9.402, 1.034, 16.6], [3.767, 4.204, 17.797], [8.378, 8.019, 18.584], [2.067, 7.986, 23.081], [1.906, 8.149, 19.835], [7.316, 9.106, 23.371], [7.267, 6.581, 21.08], [6.502, 9.282, 12.512], [3.374, 10.414, 19.106], [10.17, 9.225, 11.706], [7.061, 7.921, 19.756], [2.33, 5.03, 19.433], [9.387, 1.588, 14.811], [6.992, 5.045, 17.533], [6.427, 8.049, 14.876], [2.917, 2.646, 18.799], [0.246, 3.522, 17.713], [9.915, 10.092, 18.968], [2.572, 5.339, 16.71], [10.37, 6.583, 20.541], [1.817, 0.875, 17.243], [2.78, 2.901, 13.656], [4.271, 10.305, 16.495], [7.89, 9.103, 21.022], [8.817, 8.428, 15.59], [6.186, 6.515, 18.802], [3.618, 1.008, 17.571], [3.449, 1.422, 21.131], [4.131, 7.662, 15.929], [0.284, 5.422, 15.048]]}, "run_times": ["melt and quench of 2 cells with the learned potential PET-MAD, 64 runs (168 atoms): 2,217 to 6,016 s each on 4 vCPUs (AMD EPYC, Intel Xeon).", "r²SCAN relaxation, 128 runs (168 atoms): 144 to 1,282 s each on 16 vCPUs (AMD EPYC, Intel Xeon).", "HSE06 single point, 4 runs (168 atoms): 447 to 1,241 s each on 16 vCPUs (AMD EPYC, Intel Xeon)."]}